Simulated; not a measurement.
{"formula": "Lu5In3", "space_group": "P6_3/mcm", "property": "relaxed structure and ground state", "method": {"name": "r²SCAN", "program": "ABINIT 10.8.3", "in_general": "The crystal is relaxed with density functional theory in ABINIT, a plane-wave PAW code, using r²SCAN, a meta-GGA functional, with spin. DFT starts from a learned potential's guess (PET-MAD or PET-OMat) where that lies near the starting structure, and from the starting structure too where the guess goes far. A few collinear magnetic orders are tried wherever a moment survives, and the relaxation keeps the starting symmetry unless such an order lowers it. All this is at 0 K, for perfectly ordered crystals, without zero-point energy, spin–orbit coupling, a Hubbard U or long-range dispersion forces. ABINIT's PAW files are the JTH set, which was made with PBE."}, "values": {"volume_Å3_per_atom": 26.69, "density_g_per_cm3": 9.48, "formation_energy_eV_per_atom": -0.463, "band_gap_eV": 0.0, "magnetic_order": "none"}, "structure": {"cell": {"a": 8.807, "c": 6.359}, "sites": [["Lu", "4d", "1/3", "2/3", 0], ["Lu", "6g", 0.2369, 0, 0.25], ["In", "6g", 0.5995, 0, 0.25]], "relaxed_in": "r²SCAN", "starting_structure": "a calculated one from the Materials Project", "before_relaxation": {"space_group": "P6_3/mcm", "cell": {"a": 8.863, "c": 6.501}, "sites": [["Lu", "4d", "1/3", "2/3", 0], ["Lu", "6g", 0.2491, 0, 0.25], ["In", "6g", 0.6073, 0, 0.25]]}}, "notes_on_the_results": {"notes": ["Relaxed Lu₅In₃: space group P6_3/mcm, 16 atoms in the primitive cell, 26.69 Å³ per atom, 9.48 g/cm³", "Neighbours: Lu1 has 6 In at 3.12 Å and 8 Lu (2 at 3.18 and 6 at 3.79 Å). Lu2 has 5 In (2 at 3.07, 1 at 3.19 and 2 at 3.49 Å) and 10 Lu (2 at 3.61, 4 at 3.79 and 4 at 3.80 Å). In has 9 Lu at 3.07 to 3.49 Å and 2 In at 3.63 Å.", "Formation energy: −0.463 eV per atom, from hcp Lu (space group P6_3/mmc) and fcc In (space group Fm-3m).", "Magnetism: no moments. No lower state came from starting with parallel or opposed spins. The first, coarse run had moments, which died in the relaxation.", "Band gap (r²SCAN): none, so it is a metal. The density of states at the Fermi level, averaged over about 0.1 eV, is 1.00 per eV per atom."]}, "run_times": {"this_calculation": ["ABINIT, r²SCAN single point, 11 runs: from 9.1 min (16 atoms, 80 k-points, light settings) to 6.2 h (32 atoms, 48 k-points, spin-polarised, light settings) on 16 vCPUs, summing to 17 h.", "The learned potential PET-OMat, finite-difference Hessian to precondition DFT's relaxation, 2 runs (16 atoms): 9 to 10 s each on 4 vCPUs (AMD EPYC).", "ABINIT, r²SCAN relaxation, 2 runs (16 atoms, 80 k-points, spin-polarised, 4 steps): 2.3 to 2.4 h each on 16 vCPUs (AMD EPYC).", "ABINIT, r²SCAN single point with band energies (16 atoms, 150 k-points, bands at 47 k-points): 56 min on 16 vCPUs (AMD EPYC).", "Together these used 363 vCPU-hours."]}}